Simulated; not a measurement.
{"formula": "RbBe2(BO3)F2", "space_group": "R-3c", "property": "electric field gradients and quadrupole couplings", "method": {"name": "r²SCAN", "program": "dft", "known_error": "In our tests on 74 crystals, 83 quadrupole couplings of various elements lay typically 10% from the measured ones, and within 25% four times in five, though small ones can be far off."}, "notes": ["The gradients are for atoms at rest. Vzz is the tensor's principal value of largest size. A coupling is the size of eQVzz/h, for the isotope's tabulated quadrupole moment Q (Stone, IAEA, INDC(NDS)-0833, 2021).", "The remaining notes are on the crystal's structure and ground state.", "The gap in r²SCAN is typically 20 to 30% too narrow, by our tests."], "structure": {"cell": {"a": 4.442, "c": 39.535}, "sites": [["Rb", "6b", 0, 0, 0], ["Be", "12c", 0, 0, 0.0976], ["B", "6a", 0, 0, 0.25], ["O", "18e", 0.3087, 0, 0.25], ["F", "12c", 0, 0, 0.1362]], "relaxed_in": "r²SCAN", "starting_structure": "a calculated one from the Open Quantum Materials Database"}, "values": {"sites": {"Rb": {"Vzz_1e21_V_per_m2": 4.88, "asymmetry": 0.0, "isotope": "87Rb", "quadrupole_coupling_size_MHz": 15.7, "highest_NQR_line_MHz": 7.87}, "Be": {"Vzz_1e21_V_per_m2": -0.164, "asymmetry": 0.0, "isotope": "9Be", "quadrupole_coupling_size_MHz": 0.21, "highest_NQR_line_MHz": 0.105}, "B": {"Vzz_1e21_V_per_m2": 2.62, "asymmetry": 0.0, "Vzz_axis": "along c", "isotope": "11B", "quadrupole_coupling_size_MHz": 2.57, "highest_NQR_line_MHz": 1.29}, "O": {"Vzz_1e21_V_per_m2": 6.0, "asymmetry": 0.6, "isotope": "17O", "quadrupole_coupling_size_MHz": 3.72, "highest_NQR_line_MHz": 1.05}, "F": {"Vzz_1e21_V_per_m2": 5.35, "asymmetry": 0.0}}}, "ground_state": {"method": "r²SCAN", "program": "dft", "energy_above_hull_meV_per_atom": 0, "magnetic_order": "none"}, "notes_on_the_results": {"notes": ["By Löwdin's projections, B's p orbital along the axis of Vzz holds 0.50 electrons, and the two across it 0.62 each on average. These counts move charge from anions to cations, so they compare only between sites with like neighbours, and to about 0.03 electron. In our tests an imbalance of under 0.2 electron followed the gradient poorly."]}, "run_times": {"this_property": ["r²SCAN single point with electric field gradients (18 atoms, 196 k-points): 9 s on 4 vCPUs (AMD EPYC).", "r²SCAN single point (18 atoms, 196 k-points): 13 s on 4 vCPUs (AMD EPYC).", "Together these used 88 vCPU-seconds."]}}